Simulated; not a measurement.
{"material": "Cu₃Au(111) on WB(110) (α-MoB structure)", "family": "metal films on borides", "design": {"metal": "Cu3Au(111)", "substrate": "WB(110)"}, "interface": "Cu₃Au(111) on WB(110) (α-MoB structure)", "metal_structure": "L1₂", "model": "A clean film on a clean face, at 0 K. It is strained to a common cell with at least six of its atoms to a layer, and never to a smaller one or a multiple of that, even where the two lattices match, so it usually meets the face at many different sites. The work of adhesion is the work to part them, or twice the metal's surface energy if that is less. The contact angle follows from it by the Young–Dupré equation.", "method": "r²SCAN+rVV10 with PAW at 450 eV, in the DFT code. The learned potential PET-MAD searched for the face's reconstruction and the film's placing, and DFT relaxed the lowest that it found, with the ceramic's lower half held and the film's outer layers rigid. There is no dipole correction. Each material's crystal and surface energy, and an insulator's band edges, were calculated once beforehand, and aren't among this design's timed runs.", "check_against_measurements": {"summary": "The work of adhesion was compared with published wetting, mostly read at second hand (Samsonov 1973, Passerone 2006 and 2007, and others). Nearly all is of liquid drops, whose works were divided by 0.78, the median ratio of the liquids' measured tensions to the calculated surface energies. On 18 pairs, changes were 1.21 J/m² off, against 1.36 for predicting none. All 18 were calculated to wet fully, though 13 were measured at over 90°, perhaps on oxidised faces. Each value is then twice the metal's surface energy, whatever the substrate. With one disputed pair, Cu on TiB₂, the method is no better than predicting no change. The height is unchecked. Those pairs are all on TiB₂, ZrB₂ and HfB₂, so the other borides are unchecked, as are films of Sb, Bi and compounds.", "properties": {"work of adhesion": {"bar": "missed, with an error in a change of 1.21 J/m² where at most 0.45 was allowed, and 55% of signs right where 80% were needed", "least_change_taken_as_resolved": "1.3 J/m²"}}}, "known_limit": "The work to part is the strained film's, while the metal's surface energy is the unstrained one. The contact angle, the cap on the work of adhesion and any interface energy therefore mix the two, and may be biased where the strain changes the film's area by over 5%, as it does in this cell. The size of that bias wasn't calculated.", "warnings": ["To fit the cell, the film is strained by over 7% in one direction, far more than a thick film would hold. The work to part is that strained film's, while the metal's surface energy, which sets the contact angle and caps the work of adhesion, is the unstrained one.", "The film is perfectly ordered, and none of its elements is let gather at a face. Its contact angle is only formal."], "work_of_adhesion_J_per_m2": 2.83, "work_to_part_J_per_m2": 2.83, "work_to_part_before_sides_relax_J_per_m2": 3.39, "work_to_part_by_PET_MAD_J_per_m2": 2.26, "given_back_as_sides_relax_J_per_m2": {"film": 0.38, "ceramic": 0.18}, "contact_angle_degrees": 43, "metal_surface_energy_J_per_m2": 1.63, "ceramic_surface_energy_mean_of_both_faces_J_per_m2": 2.87, "first_layer_above_highest_ceramic_atom_angstrom": 1.84, "first_layer_to_nearest_ceramic_atom": {"Au–W": {"least_angstrom": 2.71, "mean_angstrom": 2.86, "film_atoms": 5, "film_atoms_near_the_least": 4, "near_means_within_angstrom": 0.35}, "Au–B": {"least_angstrom": 2.65, "mean_angstrom": 2.89, "film_atoms": 5, "film_atoms_near_the_least": 5, "near_means_within_angstrom": 0.35}, "Cu–W": {"least_angstrom": 2.53, "mean_angstrom": 2.71, "film_atoms": 15, "film_atoms_near_the_least": 14, "near_means_within_angstrom": 0.35}, "Cu–B": {"least_angstrom": 2.02, "mean_angstrom": 2.4, "film_atoms": 15, "film_atoms_near_the_least": 8, "near_means_within_angstrom": 0.35}}, "in_the_top_angstrom_of_a_cell_of_the_bare_face": "4 B and 2 W", "area_angstrom2": 111.8, "film_principal_strains": [0.0068, -0.0716], "angle_as_laid_between_film_shortest_in_plane_bond_and_face_shortest_repeat_degrees": 19.1, "k_mesh": [3, 2, 1], "crystals": ["WB is indexed in I41/amd, with a = 3.124 Å, c = 16.869 Å, as DFT relaxed it. It started from the Crystallography Open Database's entry 9008954, which PET-MAD relaxed first.", "Cu₃Au is indexed in Pm-3m, with a = 3.716 Å, as DFT relaxed it. It started from the Crystallography Open Database's entry 9013496, which PET-MAD relaxed first."], "structure_relaxed_by_PET_MAD": {"cell_angstrom": [[-7.6, -4.273, 0.0], [3.357, -12.82, 0.0], [0.0, 0.0, 27.432]], "elements": ["W", "W", "W", "W", "W", "W", "B", "B", "B", "B", "B", "B", "W", "W", "W", "W", "W", "W", "B", "B", "B", "B", "B", "B", "W", "W", "W", "W", "W", "W", "B", "B", "B", "B", "B", "B", "W", "W", "W", "W", "W", "W", "B", "B", "B", "B", "B", "B", "W", "W", "W", "W", "W", "W", "B", "B", "B", "B", "B", "B", "W", "W", "W", "W", "W", "W", "B", "B", "B", "B", "B", "B", "W", "W", "W", "W", "W", "W", "B", "B", "B", "B", "B", "B", "W", "W", "W", "W", "W", "W", "B", "B", "B", "B", "B", "B", "Cu", "Cu", "Cu", "Cu", "Cu", "Cu", "Cu", "Cu", "Cu", "Cu", "Cu", "Cu", "Cu", "Cu", "Cu", "Au", "Au", "Au", "Au", "Au", "Cu", "Cu", "Cu", "Cu", "Cu", "Cu", "Cu", "Cu", "Cu", "Cu", "Cu", "Cu", "Cu", "Cu", "Cu", "Au", "Au", "Au", "Au", "Au", "Cu", "Cu", "Cu", "Cu", "Cu", "Cu", "Cu", "Cu", "Cu", "Cu", "Cu", "Cu", "Cu", "Cu", "Cu", "Au", "Au", "Au", "Au", "Au", "Cu", "Cu", "Cu", "Cu", "Cu", "Cu", "Cu", "Cu", "Cu", "Cu", "Cu", "Cu", "Cu", "Cu", "Cu", "Au", "Au", "Au", "Au", "Au"], "positions_angstrom": [[-5.935, -7.26, 5.686], [-3.696, -15.806, 5.686], [-4.816, -11.533, 5.686], [0.576, -5.558, 5.686], [-0.543, -1.284, 5.686], [1.695, -9.831, 5.686], [0.489, -7.843, 5.5], [-0.63, -3.57, 5.5], [1.608, -12.117, 5.5], [-5.848, -4.975, 5.501], [-3.61, -13.522, 5.501], [-4.729, -9.248, 5.501], [-3.293, -7.702, 6.635], [-4.412, -3.428, 6.635], [-2.174, -11.975, 6.635], [-2.068, -5.117, 6.636], [0.171, -13.663, 6.636], [-0.948, -9.39, 6.636], [-1.029, -7.15, 6.113], [-2.148, -2.877, 6.113], [0.09, -11.424, 6.113], [-4.326, -5.667, 6.105], [-2.088, -14.214, 6.105], [-3.207, -9.94, 6.105], [-6.496, -5.141, 7.755], [-4.258, -13.688, 7.755], [-5.376, -9.415, 7.755], [1.133, -7.679, 7.755], [0.014, -3.406, 7.755], [2.252, -11.952, 7.755], [-0.125, -5.741, 7.761], [-1.244, -1.468, 7.761], [0.994, -10.014, 7.761], [-5.237, -7.08, 7.761], [-2.999, -15.626, 7.761], [-4.118, -11.353, 7.761], [-3.826, -5.568, 8.805], [-1.588, -14.115, 8.805], [-2.707, -9.842, 8.805], [-1.536, -7.252, 8.805], [-2.655, -2.978, 8.805], [-0.417, -11.525, 8.805], [-1.43, -4.941, 8.805], [0.808, -13.488, 8.805], [-0.311, -9.214, 8.805], [-3.932, -7.879, 8.805], [-5.05, -3.606, 8.805], [-2.812, -12.152, 8.805], [-5.899, -7.26, 9.961], [-3.666, -15.816, 9.955], [-4.783, -11.533, 9.965], [0.54, -5.557, 9.969], [-0.577, -1.285, 9.967], [1.658, -9.834, 9.95], [0.425, -7.872, 9.96], [-0.685, -3.597, 9.978], [1.552, -12.148, 9.974], [-5.791, -4.946, 9.974], [-3.559, -13.497, 9.96], [-4.664, -9.218, 9.956], [-3.246, -7.676, 10.992], [-4.36, -3.413, 10.982], [-2.148, -11.96, 10.998], [-2.102, -5.129, 11.004], [0.124, -13.683, 10.997], [-1.003, -9.41, 10.979], [-0.862, -7.073, 11.011], [-1.973, -2.792, 11.035], [0.258, -11.348, 11.009], [-4.504, -5.744, 11.027], [-2.272, -14.303, 11.002], [-3.377, -10.016, 11.019], [-6.473, -5.105, 12.16], [-4.23, -13.71, 12.123], [-5.308, -9.386, 12.12], [1.079, -7.717, 12.131], [-0.016, -3.4, 12.162], [2.218, -11.97, 12.164], [-0.042, -5.688, 12.367], [-1.212, -1.438, 12.327], [0.994, -10.021, 12.25], [-5.247, -7.086, 12.278], [-3.054, -15.647, 12.338], [-4.183, -11.394, 12.347], [-3.819, -5.51, 13.155], [-1.566, -14.087, 13.102], [-2.698, -9.833, 13.164], [-1.54, -7.277, 13.126], [-2.682, -2.988, 13.157], [-0.462, -11.564, 13.106], [-1.467, -4.985, 13.261], [0.811, -13.525, 13.25], [-0.377, -9.32, 13.191], [-3.85, -7.784, 13.229], [-5.042, -3.541, 13.177], [-2.821, -12.14, 13.244], [-4.824, -12.415, 14.305], [-9.972, -12.733, 15.428], [-4.544, -21.121, 14.793], [-1.82, -17.016, 15.168], [-6.988, -16.962, 15.224], [-3.264, -14.647, 15.278], [-8.461, -14.656, 15.458], [-6.495, -10.372, 14.306], [-8.103, -23.561, 15.533], [-5.656, -19.026, 15.432], [-9.662, -16.784, 15.221], [-7.348, -12.606, 14.846], [-5.015, -8.527, 14.771], [-6.967, -21.38, 15.462], [-4.401, -16.932, 14.847], [-5.775, -14.755, 14.945], [-3.757, -10.59, 15.615], [-8.72, -10.529, 15.629], [-3.064, -19.132, 14.82], [-8.266, -19.105, 15.58], [-7.071, -14.235, 17.554], [-4.883, -10.102, 17.777], [-6.745, -22.874, 17.694], [-4.27, -18.603, 17.487], [-1.981, -14.255, 17.658], [-5.71, -16.451, 17.321], [-3.377, -12.174, 17.619], [-8.542, -12.214, 17.554], [-2.888, -20.815, 16.894], [-8.139, -20.717, 17.636], [-4.599, -14.282, 17.493], [-9.793, -14.3, 17.624], [-7.36, -10.087, 17.699], [-1.804, -18.613, 17.537], [-6.885, -18.582, 17.664], [-8.31, -16.398, 17.511], [-5.902, -12.145, 16.842], [-3.717, -7.942, 17.603], [-5.43, -20.768, 17.497], [-3.153, -16.417, 17.366], [-4.446, -15.754, 19.787], [-9.678, -15.754, 19.787], [-7.309, -11.481, 19.787], [-1.584, -20.028, 19.787], [-6.815, -20.028, 19.787], [-5.878, -13.618, 19.787], [-3.51, -9.344, 19.787], [-5.384, -22.164, 19.787], [-3.015, -17.891, 19.787], [-8.246, -17.891, 19.787], [-7.062, -15.754, 19.787], [-4.694, -11.481, 19.787], [-9.925, -11.481, 19.787], [-4.199, -20.028, 19.787], [-1.831, -15.754, 19.787], [-3.262, -13.618, 19.787], [-8.494, -13.618, 19.787], [-6.125, -9.344, 19.787], [-7.999, -22.164, 19.787], [-5.631, -17.891, 19.787], [-4.611, -12.906, 21.932], [-9.843, -12.906, 21.932], [-4.117, -21.452, 21.932], [-1.748, -17.179, 21.932], [-6.98, -17.179, 21.932], [-3.18, -15.042, 21.932], [-8.411, -15.042, 21.932], [-6.043, -10.769, 21.932], [-7.917, -23.589, 21.932], [-5.548, -19.316, 21.932], [-9.595, -17.179, 21.932], [-7.227, -12.906, 21.932], [-4.858, -8.632, 21.932], [-6.733, -21.452, 21.932], [-4.364, -17.179, 21.932], [-5.796, -15.042, 21.932], [-3.427, -10.769, 21.932], [-8.658, -10.769, 21.932], [-2.933, -19.316, 21.932], [-8.164, -19.316, 21.932]]}, "structure_relaxed_by_DFT": {"cell_angstrom": [[-7.6, -4.273, 0.0], [3.357, -12.82, 0.0], [0.0, 0.0, 27.432]], "elements": ["W", "W", "W", "W", "W", "W", "B", "B", "B", "B", "B", "B", "W", "W", "W", "W", "W", "W", "B", "B", "B", "B", "B", "B", "W", "W", "W", "W", "W", "W", "B", "B", "B", "B", "B", "B", "W", "W", "W", "W", "W", "W", "B", "B", "B", "B", "B", "B", "W", "W", "W", "W", "W", "W", "B", "B", "B", "B", "B", "B", "W", "W", "W", "W", "W", "W", "B", "B", "B", "B", "B", "B", "W", "W", "W", "W", "W", "W", "B", "B", "B", "B", "B", "B", "W", "W", "W", "W", "W", "W", "B", "B", "B", "B", "B", "B", "Cu", "Cu", "Cu", "Cu", "Cu", "Cu", "Cu", "Cu", "Cu", "Cu", "Cu", "Cu", "Cu", "Cu", "Cu", "Au", "Au", "Au", "Au", "Au", "Cu", "Cu", "Cu", "Cu", "Cu", "Cu", "Cu", "Cu", "Cu", "Cu", "Cu", "Cu", "Cu", "Cu", "Cu", "Au", "Au", "Au", "Au", "Au", "Cu", "Cu", "Cu", "Cu", "Cu", "Cu", "Cu", "Cu", "Cu", "Cu", "Cu", "Cu", "Cu", "Cu", "Cu", "Au", "Au", "Au", "Au", "Au", "Cu", "Cu", "Cu", "Cu", "Cu", "Cu", "Cu", "Cu", "Cu", "Cu", "Cu", "Cu", "Cu", "Cu", "Cu", "Au", "Au", "Au", "Au", "Au"], "positions_angstrom": [[-5.935, -7.26, 5.686], [-3.696, -15.806, 5.686], [-4.816, -11.533, 5.686], [0.576, -5.558, 5.686], [-0.543, -1.284, 5.686], [1.695, -9.831, 5.686], [0.489, -7.843, 5.5], [-0.63, -3.57, 5.5], [1.608, -12.117, 5.5], [-5.848, -4.975, 5.501], [-3.61, -13.522, 5.501], [-4.729, -9.248, 5.501], [-3.293, -7.702, 6.635], [-4.412, -3.428, 6.635], [-2.174, -11.975, 6.635], [-2.068, -5.117, 6.636], [0.171, -13.663, 6.636], [-0.948, -9.39, 6.636], [-1.029, -7.15, 6.113], [-2.148, -2.877, 6.113], [0.09, -11.424, 6.113], [-4.326, -5.667, 6.105], [-2.088, -14.214, 6.105], [-3.207, -9.94, 6.105], [-6.496, -5.141, 7.755], [-4.258, -13.688, 7.755], [-5.376, -9.415, 7.755], [1.133, -7.679, 7.755], [0.014, -3.406, 7.755], [2.252, -11.952, 7.755], [-0.125, -5.741, 7.761], [-1.244, -1.468, 7.761], [0.994, -10.014, 7.761], [-5.237, -7.08, 7.761], [-2.999, -15.626, 7.761], [-4.118, -11.353, 7.761], [-3.826, -5.568, 8.805], [-1.588, -14.115, 8.805], [-2.707, -9.842, 8.805], [-1.536, -7.252, 8.805], [-2.655, -2.978, 8.805], [-0.417, -11.525, 8.805], [-1.43, -4.941, 8.805], [0.808, -13.488, 8.805], [-0.311, -9.214, 8.805], [-3.932, -7.879, 8.805], [-5.05, -3.606, 8.805], [-2.812, -12.152, 8.805], [-5.908, -7.266, 9.959], [-3.673, -15.82, 9.956], [-4.795, -11.535, 9.966], [0.555, -5.558, 9.968], [-0.562, -1.285, 9.966], [1.668, -9.834, 9.95], [0.434, -7.873, 9.958], [-0.673, -3.592, 9.969], [1.564, -12.145, 9.962], [-5.796, -4.953, 9.967], [-3.571, -13.509, 9.954], [-4.671, -9.225, 9.954], [-3.242, -7.682, 10.989], [-4.357, -3.412, 10.968], [-2.145, -11.972, 10.981], [-2.099, -5.12, 10.996], [0.128, -13.683, 10.974], [-1.005, -9.416, 10.97], [-0.875, -7.076, 10.983], [-1.972, -2.79, 11.008], [0.248, -11.352, 10.986], [-4.487, -5.746, 11.0], [-2.261, -14.307, 10.973], [-3.367, -10.021, 10.998], [-6.444, -5.094, 12.141], [-4.213, -13.7, 12.104], [-5.303, -9.367, 12.124], [1.065, -7.743, 12.125], [-0.019, -3.419, 12.146], [2.2, -11.996, 12.139], [-0.024, -5.695, 12.41], [-1.164, -1.439, 12.398], [1.024, -10.025, 12.311], [-5.258, -7.089, 12.323], [-3.104, -15.658, 12.445], [-4.192, -11.394, 12.356], [-3.798, -5.52, 13.133], [-1.55, -14.089, 13.07], [-2.679, -9.843, 13.141], [-1.549, -7.277, 13.096], [-2.697, -2.978, 13.128], [-0.465, -11.568, 13.083], [-1.453, -4.975, 13.278], [0.831, -13.515, 13.253], [-0.373, -9.314, 13.201], [-3.854, -7.803, 13.256], [-5.035, -3.557, 13.177], [-2.827, -12.151, 13.227], [-4.76, -12.504, 14.354], [-10.017, -12.702, 15.362], [-4.469, -21.155, 14.794], [-1.826, -17.023, 15.16], [-7.036, -16.963, 15.218], [-3.314, -14.643, 15.162], [-8.519, -14.647, 15.385], [-6.414, -10.433, 14.331], [-8.128, -23.534, 15.493], [-5.695, -19.057, 15.337], [-9.722, -16.78, 15.18], [-7.366, -12.594, 14.851], [-5.101, -8.482, 14.79], [-6.949, -21.364, 15.392], [-4.467, -16.89, 14.978], [-5.846, -14.732, 15.095], [-3.799, -10.546, 15.559], [-8.742, -10.525, 15.578], [-3.119, -19.087, 14.832], [-8.314, -19.113, 15.538], [-7.099, -14.217, 17.513], [-4.89, -10.065, 17.714], [-6.743, -22.849, 17.634], [-4.292, -18.569, 17.397], [-2.004, -14.224, 17.585], [-5.732, -16.425, 17.373], [-3.394, -12.142, 17.562], [-8.562, -12.192, 17.512], [-2.903, -20.758, 16.951], [-8.143, -20.706, 17.577], [-4.603, -14.26, 17.463], [-9.812, -14.275, 17.553], [-7.381, -10.051, 17.621], [-1.811, -18.582, 17.495], [-6.906, -18.562, 17.59], [-8.337, -16.378, 17.454], [-5.92, -12.117, 16.841], [-3.718, -7.913, 17.547], [-5.452, -20.736, 17.449], [-3.158, -16.39, 17.35], [-4.459, -15.755, 19.709], [-9.69, -15.755, 19.709], [-7.322, -11.481, 19.709], [-1.596, -20.028, 19.709], [-6.827, -20.028, 19.709], [-5.89, -13.618, 19.709], [-3.522, -9.345, 19.709], [-5.396, -22.165, 19.709], [-3.027, -17.891, 19.709], [-8.259, -17.891, 19.709], [-7.074, -15.755, 19.709], [-4.706, -11.481, 19.709], [-9.937, -11.481, 19.709], [-4.212, -20.028, 19.709], [-1.843, -15.755, 19.709], [-3.275, -13.618, 19.709], [-8.506, -13.618, 19.709], [-6.138, -9.345, 19.709], [-8.012, -22.165, 19.709], [-5.643, -17.891, 19.709], [-4.624, -12.906, 21.855], [-9.855, -12.906, 21.855], [-4.129, -21.452, 21.855], [-1.761, -17.179, 21.855], [-6.992, -17.179, 21.855], [-3.192, -15.042, 21.855], [-8.424, -15.042, 21.855], [-6.055, -10.769, 21.855], [-7.929, -23.589, 21.855], [-5.561, -19.316, 21.855], [-9.608, -17.179, 21.855], [-7.239, -12.906, 21.855], [-4.871, -8.632, 21.855], [-6.745, -21.452, 21.855], [-4.376, -17.179, 21.855], [-5.808, -15.042, 21.855], [-3.439, -10.769, 21.855], [-8.671, -10.769, 21.855], [-2.945, -19.316, 21.855], [-8.176, -19.316, 21.855]]}, "run_times": ["search of a film's placings with PET-MAD (176 atoms): 249 s on 16 vCPUs (AMD EPYC).", "r²SCAN+rVV10 relaxation of a slab, 5 runs (80 to 176 atoms): 71 to 1,510 s each on 16 vCPUs (AMD EPYC, Intel Xeon)."]}